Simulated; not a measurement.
{"step": "Ni(iPr-amd)* → Ni(CH3CH(CH3)NC(CH3)NC(CH3)CH3)* + H*", "abbreviations": {"iPr-amd": "N,N'-diisopropylacetamidinate, C8H17N2"}, "face": "δ-Ni₂Si(100)", "about": "Part of a network of reactions for the thermal atomic layer deposition of Ni2Si on itself. The slab was cut from the crystal at rev-vdW-DF2's lattice (a = 5.016, b = 3.715, c = 7.040 Å), and is 6.9 Å thick, with its lowest 44% of atoms held and Ni outermost. In rev-vdW-DF2 it had the lowest surface energy, by only 1 to 3%, of 57 endings of 9 low-index faces that aren't polar, each in its smallest cell, at chemical potentials midway between those of the film's equilibria with its two neighbouring solids. In rev-vdW-DF2's tests of this slab with Cl, CO and an adatom, a finer k-mesh than the energies' moved an energy of adsorption by up to 0.007 eV (0.5%), a wider cell (where the site was the same) by 0.009 eV (0.7%), and more held layers by 0.07 eV (5.0%), where the percentages are of those energies' mean size. The film is taken to be this form of the crystal, though it may grow in another, or be amorphous.", "method": "Plane-wave PAW DFT in our DFT code. rev-vdW-DF2 made the structures and vibrations, from starts that learned potentials proposed, and r²SCAN+rVV10, optB88-vdW and RPBE are single points on those structures. optB88-vdW is close kin to rev-vdW-DF2, so their agreement shows little, and RPBE has no dispersion, so it binds large fragments too weakly. A star marks what is adsorbed. Each fragment is alone in its cell on a clean face, where a film that grows is crowded and rough. Energies are electronic, with no zero-point energy unless they say so. The slab is Ni72Si36, with its lowest 48 atoms held, in a cell of 1.57 nm² by 25 Å, with a dipole correction. Its k-mesh is 2×2 shifted for structures and 2×2 shifted for energies, which are extrapolated from a Gaussian smearing of 0.2 eV. Each energy had a search for lower electronic states. rev-vdW-DF2's also tested for a magnet, and the other methods have spin only where it found one. Wavenumbers are with the slab held still, so by the reduced mass the stretch of a bond to one of its atoms is too low, by up to about half where that atom is much the lighter. Reactants and products are each at their lowest found, and apart, from runs that aren't among those timed here. Atoms count as bonded within 1.22 times the sum of their covalent radii plus 0.1 Å, and hollows of different stacking aren't told apart.", "search": "The learned potential PET-MAD began 18 scans and 40 guesses with the bonds half made, and refined the lowest, which it also tried at 24 other places. Another learned potential climbed from 32 copies of the lowest tops. DFT tried 4 of the lowest paths, and a lower one may exist. Moves between sites and conformers are taken to be faster than the step. One calculator jumped between all these structures, which is the likely cause of any warning on its trajectory's energy.", "known_errors": ["Against 15 barriers of small molecules on Ru, Rh, Ir and NiAl, derived from measurements (three are those of functionals that match molecular beams, one of them RPBE), the mean absolute error was 0.41 eV (46% of the mean size) in rev-vdW-DF2, 0.50 (55%) in r²SCAN+rVV10, 0.35 (39%) in optB88-vdW and 0.16 (18%) in RPBE. On average rev-vdW-DF2 put the 7 from the gas 0.56 eV (77%) too low, the 5 splittings on the surface 0.29 eV (31%) too low and the 3 recombinations 0.28 eV (22%) too high. In rev-vdW-DF2, 29 differences between them of over 0.2 eV (0.87 on average) were 58% off, and 86% had the right sign. So rev-vdW-DF2 missed our pass mark (0.2 eV and 25%, with differences under 50% off and 85% right in sign). RPBE met it. Trends between faces are barely tested. No measured case had a halogen, a precursor or a large ligand, or was on Mo or a silicide.", "In all 26 whole reactions that were checked against tabulated enthalpies (of metal halides, carbonyls and RuO₄), all four methods put the way from the gaseous precursor to the film too far uphill, by a mean 1.6 to 1.9 eV a molecule (47% to 57% of the mean size). Their spread doesn't show this error, and how it's shared among the steps is unknown.", "A random 162 steps were searched again on PET-MAD alone, about three times as hard and from another seed. In rev-vdW-DF2 its top was over 0.1 eV lower (about 14% of a typical barrier) in 24, and that much higher in 11. Only 10 of the lower ones were converged saddles that lead to the products, and those were at most 0.5 eV lower.", "As a test of the program alone, VASP made r²SCAN+rVV10 single points on the same structures for 1099 steps of smaller fragments without spin. Its barriers differed from our DFT code's by a mean 0.004 eV (0.6% of their mean size), and by at most 0.03."], "outcome": "The top is a saddle that was converged on DFT's forces, with a negative curvature along its mode. DFT relaxations from its two sides gave the structures before and after it. Those could stop at 0.05 eV/Å, so either may be a shelf and no true minimum.", "top_above_the_reactants_eV": {"rev-vdW-DF2": 0.62, "r²SCAN+rVV10": 0.62, "optB88-vdW": 0.74, "RPBE": 0.25, "range": "0.49 eV, 88% of their mean size (0.12 eV without RPBE)"}, "reaction_energy_eV": {"rev-vdW-DF2": 0.1, "r²SCAN+rVV10": 0.09, "optB88-vdW": 0.21, "RPBE": -0.22, "range": "0.43 eV, 277% of their mean size (0.12 eV without RPBE)", "signs": "differ, but only by RPBE's"}, "rates": {"about": "By transition-state theory, at kT/h over the highest in free energy of the top and the two sides, with no tunnelling, diffusion or count of equivalent paths. Where two fragments meet, a constant is per site, and is to be multiplied by both coverages. The adsorbate's atoms vibrate harmonically on a rigid slab, with imaginary modes and those under 50 cm⁻¹ raised to that, which understates the entropy of what is loosely bound.", "°C": [200, 300, 400], "forward": {"rev-vdW-DF2_zero_point_change_to_the_top_eV": -0.17, "rev-vdW-DF2_prefactor_over_the_top_at_300_°C_per_s": "3.1e+13", "log10_rate_constant_per_s": {"rev-vdW-DF2": [8.6, 9.6, 10.2], "r²SCAN+rVV10": [8.6, 9.5, 10.2], "optB88-vdW": [7.3, 8.5, 9.3], "RPBE": [12.5, 12.8, 13.0], "range": [5.2, 4.3, 3.7], "range_without_RPBE": [1.3, 1.1, 0.9]}}, "backward": {"rev-vdW-DF2_zero_point_change_to_the_top_eV": -0.01, "rev-vdW-DF2_prefactor_over_the_top_at_300_°C_per_s": "7.8e+12", "log10_rate_constant_per_s": {"rev-vdW-DF2": [7.5, 8.4, 9.1], "r²SCAN+rVV10": [7.3, 8.3, 9.0], "optB88-vdW": [7.3, 8.3, 9.0], "RPBE": [7.9, 8.8, 9.5], "range": [0.6, 0.5, 0.5], "range_without_RPBE": [0.2, 0.1, 0.1]}}}, "in_rev-vdW-DF2": {"apart": {"Ni(iPr-amd)*": "Ni to 4 Ni and 3 Si; N to 1 Ni and 1 Si", "Ni(CH3CH(CH3)NC(CH3)NC(CH3)CH3)*": "Ni to 4 Ni and 2 Si; C to 1 Ni; N to 1 Ni", "H*": "H to 2 Ni"}, "along_the_path": {"before": {"eV_against_the_top_on_the_structures_mesh": -0.47, "parting_C8–H9_Å": 1.11, "bonded": "Ni to 3 Ni and 2 Si; N to 1 Ni"}, "top": {"eV_against_the_top_on_the_structures_mesh": 0.0, "parting_C8–H9_Å": 1.55, "bonded": "Ni to 4 Ni and 2 Si; N to 1 Ni; C to 1 Ni; H to 2 Ni"}, "after": {"eV_against_the_top_on_the_structures_mesh": -0.1, "parting_C8–H9_Å": 2.05, "bonded": "Ni to 4 Ni and 2 Si; N to 1 Ni; C to 1 Ni; H to 2 Ni"}}, "at_the_top": {"bonds_to_the_slab_Å": {"Ni1–Si(s)": [2.26, 2.33], "Ni1–Ni(s)": [2.44, 2.58, 2.68, 2.71], "N7–Ni(s)": [1.87], "C8–Ni(s)": [2.15], "H9–Ni(s)": [1.66, 1.76]}, "own_bonds_Å": {"C2–C6": 1.52, "C6–N7": 1.34, "N7–C8": 1.4, "C8–C10": 1.52, "C8–C14": 1.52, "Ni1–N18": 1.92, "C6–N18": 1.33, "N18–C19": 1.48, "C19–C21": 1.53, "C19–C25": 1.53}, "bader_charge_e": -0.26, "bader_charges_e": {"Ni1": 0.11, "C2": 0.03, "C6": 1.06, "N7": -1.18, "C8": 0.36, "C10": 0.02, "C14": 0.02, "N18": -1.08, "C19": 0.34, "C21": 0.01, "C25": 0.01}, "work_function_eV": {"clean": 4.96, "with_it": 3.89}, "d_band_centre_of_the_bonded_atoms_when_clean_eV": -1.64, "largest_move_of_a_slab_atom_Å": 0.29, "wavenumbers_cm-1": "588i 35 52 68 78 92 120 131 147 156 188 196 208 209 220 223 236 246 251 262 322 342 381 423 438 459 487 541 553 681 704 776 822 871 897 914 925 934 974 999 1016 1046 1072 1113 1116 1158 1171 1226 1295 1335 1343 1344 1351 1360 1362 1389 1400 1409 1412 1421 1423 1427 1432 1432 1435 1444 1451 1483 2906 2915 2923 2930 2955 2963 2975 2980 2993 2994 3005 3009 3010 3014 3019 3083", "structure_Å": "Ni1 0.00 0.00 0.45; C2 0.00 2.03 4.26; H3 0.89 1.62 4.77; H4 -0.88 1.57 4.72; H5 -0.05 3.10 4.47; C6 0.04 1.76 2.77; N7 0.07 2.83 1.98; C8 0.49 4.14 2.23; H9 0.84 4.83 0.88; C10 1.89 4.31 2.80; H11 2.25 5.34 2.68; H12 1.89 4.07 3.88; H13 2.60 3.64 2.30; C14 -0.55 5.14 2.71; H15 -0.69 5.02 3.80; H16 -1.51 4.96 2.22; H17 -0.23 6.17 2.52; N18 -0.02 0.52 2.30; C19 -0.20 -0.60 3.26; H20 0.07 -0.25 4.27; C21 0.74 -1.75 2.94; H22 0.66 -2.54 3.71; H23 0.50 -2.21 1.96; H24 1.79 -1.41 2.90; C25 -1.67 -1.04 3.29; H26 -1.81 -1.85 4.03; H27 -2.33 -0.21 3.55; H28 -1.98 -1.42 2.30; Ni(s) -0.16 -0.39 -1.96; Ni(s) 1.12 1.68 -1.35; Si(s) 2.05 -0.36 -0.61; Si(s) -1.09 1.63 -0.67; Ni(s) 0.78 -2.29 -0.70; Ni(s) -2.30 -0.35 -0.66; Ni(s) 0.20 3.46 0.22; Ni(s) 1.41 5.59 -0.60"}}, "notes": ["Whatever has over nine atoms other than H is in a wider cell than the rest. Each energy is taken against its own cell's clean slab."], "run_times": ["a search for a fragment's poses with the learned potential PET-MAD (136 atoms): 1,769 s on 16 vCPUs (Intel Xeon).", "a search for a step's saddles with the learned potential PET-MAD (136 atoms): 3,812 s on 16 vCPUs (Intel Xeon).", "rev-vdW-DF2 search for a saddle and its ends in our DFT code, with the learned potential PET-MAD choosing the steps, 2 runs (136 atoms): 706 to 2,665 s each on 16 vCPUs (AMD EPYC, Intel Xeon).", "rev-vdW-DF2 relaxation of a slab in our DFT code (108 atoms): 70 s on 16 vCPUs (AMD EPYC).", "rev-vdW-DF2 single point on a slab in our DFT code, with a search for lower electronic states, 3 runs (108 to 136 atoms): 65 to 739 s each on 16 vCPUs (AMD EPYC).", "r²SCAN+rVV10 single point on a slab in our DFT code, with a search for lower electronic states, 2 runs (108 to 136 atoms): 272 to 630 s each on 16 vCPUs (AMD EPYC, Intel Xeon).", "optB88-vdW single point on a slab in our DFT code, with a search for lower electronic states, 2 runs (108 to 136 atoms): 76 to 197 s each on 16 vCPUs (AMD EPYC, Intel Xeon).", "RPBE single point on a slab in our DFT code, with a search for lower electronic states, 2 runs (108 to 136 atoms): 70 to 89 s each on 16 vCPUs (AMD EPYC, Intel Xeon).", "searches for saddles and their ends with a learned potential, and not DFT (136 atoms): 42 s on one shared H100.", "rev-vdW-DF2 force constants of an adsorbate by finite differences in our DFT code, 5 runs (136 atoms): 1,283 to 3,624 s each on 16 vCPUs (AMD EPYC, Intel Xeon)."]}